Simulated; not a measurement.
{"formula": "ScMg2Ag3", "space_group": "P4/mmm", "property": "plasma frequency and Fermi velocity", "method": {"name": "r²SCAN", "program": "The DFT code and BoltzTraP2 26.3.1", "known_error": "In our tests on 28 metals, its plasma frequencies missed the measured ones by 13% in the median and were mostly too high, most of all in the magnets Fe and FeSn, at 1.7 and 2.6 times the measured."}, "notes": ["BoltzTraP2 interpolated the bands from 429 irreducible k-points. The sums over the Fermi surface are at 300 K, without spin–orbit coupling. The plasma frequency is Drude's, unscreened. All electrons are taken to have one mean free path λ, which isn't calculated. Correlations that make electrons heavier are left out."], "values": {"plasma_frequency_eV": 5.98, "rms_fermi_velocity_1e5_m_per_s": 7.48, "resistivity_times_mean_free_path_1e-16_ohm_m2": 11.1, "lowest_plasma_frequency_eV": 5.97, "highest_plasma_frequency_eV": 5.99, "resistivity_times_mean_free_path_along_best_axis_1e-16_ohm_m2": 11.1, "resistivity_times_mean_free_path_along_worst_axis_1e-16_ohm_m2": 11.1}, "structure": {"cell": {"a": 3.323, "c": 10.162}, "sites": [["Sc", "1a", 0, 0, 0], ["Mg", "2g", 0, 0, 0.3362], ["Ag", "1d", 0.5, 0.5, 0.5], ["Ag", "2h", 0.5, 0.5, 0.1745]], "relaxed_in": "r²SCAN", "starting_structure": "a calculated one from the Alexandria database"}, "ground_state": {"method": "r²SCAN", "program": "dft", "energy_above_hull_meV_per_atom": 19, "magnetic_order": "none"}, "notes_on_the_results": {"notes": ["The plasma frequency is 5.99 eV in the ab plane and 5.97 along c, with a root mean square of 5.98. On their own k-mesh, these sums have 0.46 states per eV and atom at the Fermi level."]}, "run_times": {"this_property": ["r²SCAN single point with band energies, 2 runs (6 atoms, 392 k-points): 12 s (bands at 72 k-points) and 16 s (bands at 180 k-points) on 4 vCPUs (AMD EPYC).", "r²SCAN single point with band energies, 3 runs (6 atoms, 392 k-points): from 7 s to 8 s (both of those: bands at 320 k-points) on 16 vCPUs (AMD EPYC), summing to 23 s.", "BoltzTraP2, band interpolation and Boltzmann transport, 3 runs (6 atoms, 4 bands): from 8 s (429 irreducible k-points) to 9 s (180 irreducible k-points) on 4 vCPUs (AMD EPYC), summing to 26 s.", "Together these used 9.7 vCPU-minutes."]}}